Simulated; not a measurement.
{"formula": "CsCaInS3", "space_group": "Cmcm", "property": "relaxed structure and formation energy", "method": {"name": "r²SCAN+rVV10", "program": "dft"}, "notes": ["A learned potential took the relaxation's first steps, and DFT finished it. No distortion of lower symmetry was looked for, except any that an order of spins or orbitals brings, so the crystal may be unstable against one.", "The hull is built from a list of measured and predicted phases of these elements, in the same method. Most of those were relaxed by a learned potential and then loosely by DFT, which in a few left the potential's cell as it was.", "A label such as S1 counts that element's sites, in the structure's order.", "The formation energy is relative to bcc Cs, fcc Ca, fcc In and orthorhombic S₈.", "Our list of phases has no other structure of this formula, so none was compared.", "The gap in r²SCAN+rVV10 is typically 20 to 30% too narrow, by our tests."], "structure": {"cell": {"a": 4.141, "b": 15.507, "c": 11.021}, "sites": [["Cs", "4c", 0, 0.2626, 0.25], ["Ca", "4a", 0, 0, 0], ["In", "4c", 0, 0.544, 0.25], ["S", "4c", 0, 0.9466, 0.25], ["S", "8f", 0, 0.3806, 0.5593]], "relaxed_in": "r²SCAN+rVV10", "before_relaxation": {"source": "a calculated one from the Open Quantum Materials Database", "space_group": "Cmcm", "cell": {"a": 4.177, "b": 15.91, "c": 11.225}, "sites": [["Cs", "4c", 0, 0.2586, 0.25], ["Ca", "4a", 0, 0, 0], ["In", "4c", 0, 0.5403, 0.25], ["S", "4c", 0, 0.9447, 0.25], ["S", "8f", 0, 0.3844, 0.5624]]}}, "values": {"formation_energy_eV_per_atom": -1.569, "energy_above_hull_meV_per_atom": 67, "cohesive_energy_eV_per_atom": 4.05, "band_gap_eV": 2.45, "gap_is_direct": true, "least_direct_gap_eV": 2.45, "density_g_per_cm3": 3.6, "volume_Å3_per_atom": 29.49, "magnetic_order": "none", "dimensions_of_bonding": 3, "is_polar": false, "nearest_neighbours_Å": {"In–S": 2.41, "Ca–S": 2.85, "Cs–S": 3.53}, "neighbours": {"Cs": "8 S (2 at 3.53, 4 at 3.69 and 2 at 3.87 Å)", "Ca": "6 S (4 at 2.85 and 2 at 2.88 Å) [CaS₆ octahedron, angles 87 to 93°]", "In": "4 S (2 at 2.41 and 2 at 2.56 Å) [InS₄ tetrahedron, angles 107 to 122°]", "S1": "2 In at 2.56 Å (108° apart), 2 Ca at 2.88 Å and 2 Cs at 3.53 Å", "S2": "1 In at 2.41 Å, 2 Ca at 2.85 Å and 3 Cs (2 at 3.69 and 1 at 3.87 Å)"}, "shortest_distances_of_other_pairs_Å": {"Ca–In": 3.51, "Cs–In": 3.97}, "lowest_mixture_of_other_formulas": [{"formula": "CsInS2", "space_group": "C2/c", "share_of_atoms": 0.667, "formation_energy_eV_per_atom": -1.211, "structure_is_from": "the Materials Project"}, {"formula": "CaS", "space_group": "Fm-3m", "share_of_atoms": 0.333, "formation_energy_eV_per_atom": -2.485, "structure_is_from": "the Materials Project"}], "energy_above_that_mixture_meV_per_atom": 67}, "notes_on_the_results": {"notes": ["Through its 6 S, Ca shares edges with 2 Ca and 4 In, and corners with 2 Ca (Ca–S–Ca 147°). Through its 4 S, In shares edges with 4 Ca, and corners with 2 In (In–S–In 108°). That count leaves out Cs.", "No moments survive from a start with parallel spins.", "The band gap is direct, at Γ."], "on_the_method": {"known_error": "On compounds with a large volume per atom in our tests, it missed measured formation enthalpies by 0.06 eV per atom and volumes by 1.7% on average. Its competing phases and elements may have used any of our builds. Put on one zero, their energies agreed within 0.13 meV per atom in nine of ten, but about one magnetic run in fifty ended in another state."}}, "run_times": {"relaxation_and_ground_state": ["The learned potential PET-MAD, first guess at the structure, which DFT may not use (12 atoms): 12 s on 4 vCPUs (Intel Xeon).", "r²SCAN+rVV10 single point, 2 runs (12 atoms): 21 s (24 k-points, spin-polarised) and 22 s (120 k-points) on 4 vCPUs (Intel Xeon).", "r²SCAN+rVV10 relaxation (12 atoms, 24 k-points, 6 steps): 27 s on 4 vCPUs (Intel Xeon).", "r²SCAN+rVV10 single point with band energies (12 atoms, 24 k-points, bands at 52 k-points): 11 s on 16 vCPUs (Intel Xeon).", "r²SCAN+rVV10 single point with band energies (12 atoms, 24 k-points, bands at 4 k-points): 8 s on 4 vCPUs (Intel Xeon).", "Together these used 8.9 vCPU-minutes."]}}